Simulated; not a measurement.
{"title": "The binding of O–P pairs in Mo", "host": {"structure": "body-centred cubic", "space_group": "Im-3m (229)", "sites_in_the_supercell": 108, "its_shortest_side_Å": 13.4}, "method": "Plane-wave PAW DFT in VASP 6.6.1, at 0 K and with no zero-point energy, in one periodic supercell of the ideal crystal. The learned potential PET-MAD proposed starts, and r²SCAN relaxed them. PBEsol and RPBE are single points on those structures, scaled to each one's own volume, and might themselves prefer others. All three share r²SCAN's corrections for a denser k-mesh and for elastic images. Relaxations were at a fixed lattice, at 420 eV on a 2×2×2 Γ-centred mesh. The pairs' began shaken, and any symmetry that they nearly ended with was then made exact. The guests' values are from final single points at 500 eV, on a 3×3×3 Γ-centred mesh, with Gaussian smearing of 0.2 eV extrapolated to none. The denser mesh is 5×5×5 Γ-centred, with r²SCAN's density held, so VASP warns of its stress and forces, which aren't used. The potential relaxed 37 placings of the pair, and r²SCAN 5 of those: the nearest few, and the potential's lowest. So a lower form, or a bound one further apart, can have been missed. Of the forms that the potential's lowest led to, 1 lay over 0.12 eV above r²SCAN's lowest at the relaxations' settings, and went no further. Sites are compared without the correction for images, with a replaced atom going to the bulk. No run with a guest had spin.", "definitions": "A binding energy is the total energy of the two lone guests' cells, less that of the pair's cell and the perfect one, so it's positive where they attract. It's corrected for each cell's elastic energy with its periodic images, by point dipoles in an anisotropic continuum, from r²SCAN's stresses and stiffness in all three methods. Each guest is on the site that r²SCAN found lowest for it alone, of those listed as tried, and may shift in a pair. Only the lowest place of each sort is given, and another, such as a second kind of void, can lie within 0.03 eV. The host lacks only the atoms that the guests replace. No further vacancy, antisite or third guest takes part, and nothing precipitates, though any of those may lie far lower. Spins are collinear, with no spin–orbit coupling. A relaxation volume is that by which the free crystal would swell, and a moment is that in the atom's own sphere. A guest's neighbours are the host's atoms up to 0.35 Å beyond its nearest. A lone guest's offset of under 0.1 Å from its site may only be left from a shaken start.", "lab_check": "Pairs of a substitutional and an interstitial guest missed our mark against measurements. For O with Ti, V and Ta in Nb, r²SCAN binds too weakly by 0.19, 0.14 and 0.24 eV (27, 25 and 80%), so its mean error is 37% of their mean binding, where the mark was 30%. The signs and the order are right. Those measurements (Lauf and Altstetter, Acta Metall. 27, 1979) rest on a model of trapping in alloys of a few per cent. No other host, and no interstitial but O, was checked.", "known_errors": "The cell's size is probably the largest error. Going from 108 to 256 atoms moved r²SCAN's binding energy of the closest pair by 0.004 eV (2%) for Al–Al in Cu and 0.005 (10%) for Cu–Cu in Al, but by 0.08 (48%) for Ti–O in Al, whose greatest fell by 0.06 (60%). So one of under about 0.1 eV may be the cell's, even where the methods agree. Relaxing at the coarser settings can leave 0.02 eV, which is 20% of a weak binding of 0.1 eV. In five cases, denser meshes moved r²SCAN's by up to 0.024 eV (at most 14% of a case's largest), and the other two methods', with the shared correction, by up to 0.04 (at most 42%). In two, a higher cutoff with harder datasets moved them by up to 0.008 eV (5%). Those tests moved a lone guest's relaxation volume by up to 1.3 Å³ (20%). A harder search with the same potential, from another seed, found no lower pair in 6 of 6 cases. All these tests were in Al or Cu, but for one of the self-consistent mesh in Mo. Halving the smearing moves a binding energy by 0.005 eV on average (5% of a weak one), and by up to 0.025. No second code has repeated these values.", "host's_volume_per_atom_Å³": {"r²SCAN": 15.7, "PBEsol": 15.36, "RPBE": 16.04}, "lone_guests_in_r²SCAN": {"O": {"site": "between the sites", "other_sites_tried_eV_above_it": {"off-centre in a vacancy of Mo": 0.35}, "neighbours_Å": "2 Mo at 1.94, 2 Mo at 2.22, 2 Mo at 2.28", "Bader_charge": -1.28, "relaxation_volume_Å³": 8.8, "principal_elastic_dipoles_eV": [8.1, 8.1, 28.9]}, "P": {"site": "in place of Mo", "other_sites_tried_eV_above_it": {"between the sites": 3.84}, "neighbours_Å": "8 Mo at 2.72", "off_its_site_Å": 0.0, "Bader_charge": -1.01, "relaxation_volume_Å³": -3.9, "principal_elastic_dipoles_eV": [-6.7, -6.7, -6.7]}}, "pairs": [{"distance_Å": 1.81, "binding_energy_eV": {"r²SCAN": 0.772, "PBEsol": 0.773, "RPBE": 0.746}, "of_which_the_corrections_eV": {"for_images": -0.037, "to_the_densest_mesh": -0.097}, "r²SCAN": {"shared_neighbours": 0, "change_in_relaxation_volume_Å³": -1.7, "host's_largest_move_Å": 0.14, "O": {"neighbours_Å": "1 Mo at 2.12, 4 Mo at 2.29", "Bader_charge": -1.38}, "P": {"neighbours_Å": "4 Mo at 2.42, 1 Mo at 2.65", "off_its_site_Å": 0.63, "Bader_charge": -0.33}}}, {"distance_Å": 2.81, "binding_energy_eV": {"r²SCAN": 0.646, "PBEsol": 0.599, "RPBE": 0.652}, "of_which_the_corrections_eV": {"for_images": -0.012, "to_the_densest_mesh": -0.044}, "r²SCAN": {"shared_neighbours": 0, "change_in_relaxation_volume_Å³": 1.7, "host's_largest_move_Å": 0.35, "O": {"neighbours_Å": "2 Mo at 1.95, 1 Mo at 2.06, 2 Mo at 2.22", "Bader_charge": -1.24}, "P": {"neighbours_Å": "2 Mo at 2.49, 4 Mo at 2.71", "off_its_site_Å": 0.36, "Bader_charge": -0.96}}}], "greatest_binding_energy_of_these_eV": {"r²SCAN": 0.772, "PBEsol": 0.773, "RPBE": 0.746}, "the_methods'_agreement": {"the_closest_form": "attracts in r²SCAN, PBEsol and RPBE", "each_method's_lowest_form": "attracts in r²SCAN, PBEsol and RPBE", "methods_that_prefer_another_form_than_r²SCAN's_by_over_0.02_eV": "none"}, "pairing_constant": {"about": "The number of pairs over the product of the lone guests' numbers, all three counted per host atom, in a dilute solution at equilibrium. It's summed over the listed forms that bind, each by its number of orientations, and has no vibrational or magnetic entropy, so it's good only to an order of magnitude at best. It's less sure where a lone guest rattles on its site, as F does in Cu, whose 24 orientations could as well count as one. The guests may not move fast enough to reach it.", "log10_at_100_°C": {"r²SCAN": 10.7, "PBEsol": 10.7, "RPBE": 10.4}, "log10_at_400_°C": {"r²SCAN": 6.2, "PBEsol": 6.1, "RPBE": 6.0}}, "atoms_near_r²SCAN's_lowest_pair_Å": "O 0.00 0.00 0.00; P 0.00 0.00 1.81; Mo 0.00 0.00 -2.12; Mo -1.60 1.60 -0.37; Mo -1.60 -1.60 -0.37; Mo 1.60 -1.60 -0.37; Mo 1.60 1.60 -0.37; Mo -1.57 -1.57 2.75; Mo 1.57 -1.57 2.75; Mo -1.57 1.57 2.75; Mo 1.57 1.57 2.75; Mo 0.00 0.00 4.46; Mo -3.20 0.00 1.18; Mo 0.00 3.20 1.18; Mo 0.00 -3.20 1.18; Mo 3.20 0.00 1.18", "doubts": ["Some of these results are doubtful; see the notes after them."], "notes_on_the_results": {"doubts": ["r²SCAN's binding energy is still +0.65 eV in the farthest form, so further shells, and the guests' periodic images, may matter too."]}, "run_times": ["a reference's energy against its size, by r²SCAN in VASP (1 atoms): 62 s on 32 vCPUs (AMD EPYC).", "a reference's energy against its size, by PBEsol in VASP (1 atoms): 46 s on 32 vCPUs (AMD EPYC).", "a reference's energy against its size, by RPBE in VASP (1 atoms): 48 s on 32 vCPUs (AMD EPYC).", "a relaxation by r²SCAN at the quick settings, in VASP, 14 runs (108 to 109 atoms): 2,053 to 28,230 s each on 32 vCPUs (AMD EPYC, Intel Xeon).", "the strained host, for its stiffness, by r²SCAN in VASP, 6 runs (1 atoms): 311 to 1,766 s each on 32 vCPUs (AMD EPYC).", "tests of the perfect cell for a distortion and a moment, by r²SCAN in VASP (108 atoms): 12,443 s on 32 vCPUs (AMD EPYC).", "a single point by r²SCAN at the final settings, and on a denser mesh with its density held, in VASP, 8 runs (108 to 109 atoms): 3,865 to 10,790 s each on 32 vCPUs (AMD EPYC, Intel Xeon).", "a search with the learned potential PET-MAD, 8 runs: 28 to 136 s each on 8 vCPUs (AMD EPYC, Intel Xeon).", "a single point by PBEsol at the final settings, in VASP, 5 runs (108 to 109 atoms): 833 to 1,696 s each on 32 vCPUs (AMD EPYC, Intel Xeon).", "a single point by RPBE at the final settings, in VASP, 5 runs (108 to 109 atoms): 1,189 to 2,645 s each on 32 vCPUs (AMD EPYC, Intel Xeon)."]}